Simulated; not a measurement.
{"series": "The residual resistivity of amorphous Ru–Ta–N with Ru:Ta about 3:2", "what_changes": "the share of N", "about": "These values are gathered from the members' own records, and the series may have further members that aren't given here. A pair of members is compared in the methods that have both. The methods disagree on it if two put it in opposite orders, each by more than any stated margin, and it's otherwise too close to tell if one is within that margin. Signs are counted likewise. A percentage is null where the mean size is within the margin. Agreement between methods doesn't show that they're right.", "quantities": [{"quantity": "the residual resistivity, in µΩ·cm", "methods_and_checks": ["The Kubo–Greenwood formula on plane-wave DFT in VASP, with our own extrapolation from an added scattering rate η to none, in three glasses of about 140 atoms that a learned potential quenched, with their atoms at rest after relaxations by a learned potential and then PBEsol. The cells' scatter leaves a value unsure by several per cent or more, in all the methods alike, so close members' order is unsure. We haven't tested the size of the glass's cell, or the speed of its quench. This method missed its lab check on glasses. r²SCAN (or PBEsol, for one with moments) was off by a factor of 1.5 on average, where our limit for passing is 1.35, against the measured resistivities of 14 amorphous alloys of transition metals with Si, Al or N. It was too low for 12 of them, and sevenfold too low for the richest in Si. It also put two of Ti with Si in the wrong order, among three pairs that differ only in composition. All were of two elements, only one had N, and none had Cu, Ru, Rh, Ir, B, C, O or two transition metals."], "members": [{"member": "10.0 at.% N", "r²SCAN": 161.0, "PBEsol": 151.0, "LDA": 148.0}, {"member": "25.0 at.% N", "r²SCAN": 190.0, "PBEsol": 177.0, "LDA": 175.0}, {"member": "40.0 at.% N", "note": "Above about 300 µΩ·cm, localisation and the functionals' too small gaps matter, so the true value may be far higher. Its elements have begun to part, on the scale of the whole cell, so the value may depend on the cell's size.", "r²SCAN": 302.0, "PBEsol": 275.0, "LDA": 272.0}], "agreement": {"margin": 10.0, "all methods": {"on_each_member's_sign": {"agree": 3, "disagree": 0}, "on_each_pair's_order": {"agree": 3, "disagree": 0}}, "PBEsol against r²SCAN": {"on_each_member's_sign": {"agree": 3, "disagree": 0}, "on_each_pair's_order": {"agree": 3, "disagree": 0}, "mean_difference": -16.7, "mean_absolute_difference_as_percent_of_the_mean_size": 7.7, "mean_absolute_difference_in_changes_between_members_as_percent_of_their_mean_size": 12.1}, "LDA against r²SCAN": {"on_each_member's_sign": {"agree": 3, "disagree": 0}, "on_each_pair's_order": {"agree": 3, "disagree": 0}, "mean_difference": -19.3, "mean_absolute_difference_as_percent_of_the_mean_size": 8.9, "mean_absolute_difference_in_changes_between_members_as_percent_of_their_mean_size": 12.1}}}]}